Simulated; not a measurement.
{"formula": "ZrO2", "space_group": "P4_2/nmc", "property": "point defect", "of": {"defect": "interstitial Ru"}, "method": {"name": "HSE06 supercell at one k-point, with the atoms relaxed from where r²SCAN left them after a search in PBEsol, and corrected for its size, with r²SCAN's changes of energy in a larger supercell of 144 atoms", "program": "VASP 6.6.1, with our DFT code for the band gap and the permittivities, and pydefect 0.10.1 for the correction", "known_error": "Twelve levels of V to Ni in five semiconductors, none an oxide or halide, lay 0.2 eV too near the valence band on average and up to 0.75; those tests had no larger supercell, no relaxation in the hybrid and no 4d or 5d guest. This method failed a later check on impurities of many sorts, though it would have passed without the cases in Ge. It missed 11 of 52 measured levels, and we allowed at most a fifth. With each missed one put at a band edge, it was off by 17% of the gap on average, and a guess of mid-gap by 24%. That leaves out 54 more, which it hadn't settled or hadn't been run for. Of the 33 in hosts other than Ge it missed 2, and was off by 9%, against that guess's 24%."}, "notes": ["Charges from +4 to 0 were calculated, in a supercell of 60 atoms whose images lie 9.6 Å apart. There, at one mean-value k-point, away from Γ, VASP relaxed twelve defect structures with PBEsol, and then, with r²SCAN, the best at each charge that the defect held. A relaxation stops, often at its first step in the second functional, once it is predicted to gain under 4 meV more in the first or 8 meV in the second, and that gain is counted. One that runs out of steps may have up to 50 meV left. The size correction (after Kumagai and Oba) uses a static permittivity of 18 to 75 by axis.", "No charge more positive than +4 was calculated, though it may reach one, so a level may be missing. Each charge's spin was chosen at a k-point that splits degenerate levels, and in PBEsol unless another came close there, so a higher one may be the true one. Only its likeliest places were calculated, so a lower one may have been missed. Only the nearest neighbours are listed, so longer bonds may be left out.", "The remaining notes are on the crystal's structure and ground state.", "The gap in r²SCAN is typically 20 to 30% too narrow, by our tests."], "caution": "Some of these results are doubtful; see the notes after them.", "values": {"host_band_gap_eV": 5.72, "stable_charges": [4, 3, 2, 0], "further_charges_may_be_stable": true, "transition_levels": [{"charges": "+4/+3", "above_valence_band_eV": 1.28, "below_conduction_band_eV": 4.43}, {"charges": "+3/+2", "above_valence_band_eV": 2.15, "below_conduction_band_eV": 3.56}, {"charges": "+2/0", "above_valence_band_eV": 4.36, "below_conduction_band_eV": 1.36}], "capture_of_a_carrier": {"charge_before": 3, "captures": "electron", "zero_phonon_line_eV": 3.56, "relaxation_energy_eV": 0.95, "mean_phonon_energy_meV": 70, "huang_rhys_factor": 13.6, "classical_barrier_to_nonradiative_capture_eV": 1.81, "emission_peak_if_radiative_eV": 2.62, "emission_width_at_300_K_eV": 0.65}}, "structure": {"origin_choice": 2, "cell": {"a": 3.601, "c": 5.228}, "sites": [["Zr", "2a", 0.75, 0.25, 0.75], ["O", "4d", 0.25, 0.25, 0.0532]], "relaxed_in": "r²SCAN", "starting_structure": "a calculated one from the Materials Project"}, "ground_state": {"method": "r²SCAN", "program": "our DFT code", "energy_above_hull_meV_per_atom": 27, "magnetic_order": "none"}, "notes_on_the_results": {"notes": ["VASP then relaxed the perfect cell and five of the defect's structures in HSE06, on the same lattice. The perfect cell's atoms hardly moved. The valence-band top is the perfect cell's highest level, moved by r²SCAN's step from its k-point to the true top. The gap of 5.72 eV is HSE06's by our DFT code on r²SCAN's structure, plus the 0.01 eV by which relaxing widened it at the cell's k-point.", "With r²SCAN, VASP also relaxed the states that are stable or nearly so in a larger supercell, of 144 atoms whose images lie 12.7 Å apart, and corrected them likewise. That changed their energies by −0.24 eV at +4, −0.36 eV at +3, −0.25 eV at +2, −0.10 eV at +1 and +0.02 eV at 0. HSE06 wasn't run in that cell, and its energies at those charges are given the same changes. A still larger cell might move a level by up to as much again, either way.", "As the Fermi level rises through the gap, the defect's charge goes from +4 to +3, then +2, then 0. (+4/+3) lies 1.28 eV above the valence-band top and 4.43 eV below the conduction-band bottom. (+3/+2) lies 2.15 eV above the valence-band top and 3.56 eV below the conduction-band bottom. (+2/0) lies 4.36 eV above the valence-band top and 1.36 eV below the conduction-band bottom. It takes more than one electron at once, but there the charge +1 lies 0.07 eV higher, so near that a negative U isn't shown. No negative state was found to be stable in the gap.", "Counting from the valence-band top, the study from r²SCAN's energies, in HSE06's gap of 5.71 eV on r²SCAN's structure, has (+4/+3) at 1.70 eV; (+3/+2) at 2.27 eV; (+2/0) at 4.28 eV.", "At a charge of +2, it has 6 O at 2.02 to 2.10 Å. At a charge of +3, with one unpaired electron and 80% of the atoms' spin on one Ru, it has 6 O at 1.98 to 2.04 Å. At a charge of 0, it has 5 O at 2.02 to 2.34 Å and 1 Zr at 2.44 Å. At a charge of +4, it has 8 O at 2.00 to 2.22 Å.", "The defect's own relaxation in HSE06 gained 0.02 eV at +4, 0.02 eV at +3, 0.01 eV at +2, 0.02 eV at +1 and 0.02 eV at 0.", "At a charge of +3 the defect can capture an electron from the conduction-band bottom, which frees 3.56 eV. The atoms then move, by 1.6 amu^½ Å in mass-weighted distance, and give 0.95 eV to phonons, so the emission peaks at 2.62 eV. Of that relaxation, 0.41 eV is the correction for the cell's size, mostly for the ions' polarisation beyond it. The motion and its forces are only those within the cell. By the forces that set off that motion, the phonons' mean energy is 70 meV, and so the Huang–Rhys factor is 14. That makes the band 0.60 eV wide at half its height in the cold, and 0.65 eV at 300 K. The two states' parabolas cross 1.8 eV up, which is the classical barrier to capture without light. Any error in HSE06's gap passes into these energies. Stiff modes rule the phonons' mean energy, so the Huang–Rhys factor is a lower bound. This isn't the light of a transition within Ru's own d or f shells, which wasn't calculated. In our one test, HSE06 put the emission of C in GaN 0.6 eV too low.", "Where Ru has a partly filled d or f shell, its levels are less sure, since its starting structures and spins come from semilocal functionals, and a hybrid too can misplace such a shell. No run was made at a negative charge, since the search stops where PBEsol shows no level of the defect's own for more electrons, so such a state isn't ruled out.", "HSE06 often makes so wide a gap too narrow, by a few tenths of an eV or, in the widest, by over 2 eV, so levels may lie further from one edge or both than is given, and one just inside the true gap may be missed.", "The functionals r²SCAN, HSE06 and DD-RSH-CAM agree that this defect can turn positive (a donor level), and that it is stable at a charge of +4, +3, +2 and 0. A level counts here however deep it is, and needn't dope the crystal. Further charges may be stable in each. Of the levels that can be compared, (+4/+3) differs most: r²SCAN, HSE06 and DD-RSH-CAM put it 30%, 22% and 22% of the way up their gaps, and differ by 8% of the gap. These results aren't independent: each hybrid starts from r²SCAN's structures and spins and tries no other charge, and r²SCAN takes HSE06's band edges.", "Across a series of dopants between the atoms in this crystal, r²SCAN, HSE06 and DD-RSH-CAM mostly agree on the trend of the levels that all three give as values. Among 11 dopants, 33 pairs of those levels have the same charges and lie at least 5% of the gap apart in some functional, and all three put 28 of these pairs in the same order. That leaves out any level that one of them doesn't settle, on which they may agree less. On whether a dopant can turn positive, negative, both or neither anywhere in the gap, they agree for 10 of the 11 whose stable charges all three give.", "The remaining notes are on the crystal's structure and ground state.", "The crystal lies 27 meV per atom above another structure of this formula, a measured one (COD 2300296) in space group P2_1/c."]}, "run_times": {"this_property": ["Our DFT code, r²SCAN single point (6 atoms, 150 k-points): 6 s on 4 vCPUs (Intel Xeon).", "Our DFT code, HSE06 single point with band energies (6 atoms, 72 k-points, bands at 4 k-points): 11 s on 16 vCPUs (AMD EPYC).", "Our DFT code, r²SCAN single point with band energies (6 atoms, 256 k-points, bands at 4 k-points): 9 s on 4 vCPUs (Intel Xeon).", "Our DFT code, r²SCAN DFPT Γ-point phonons, permittivity and Born charges with their ground state (6 atoms, 150 k-points, further k-points of its own for the field's response): 19 s on 4 vCPUs (AMD EPYC).", "pydefect, finite-size charge corrections, 24 runs: 2 s each on 4 vCPUs, summing to 48 s.", "Its runs, timed or not, include those on the perfect crystal, and the semilocal search for the defect's structures."]}}